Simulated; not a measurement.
{"formula": "C11H12ClN", "space_group": "P2_1", "property": "relaxed structure and formation energy", "method": {"name": "r²SCAN+rVV10", "program": "dft", "known_error": "On molecular and organic crystals with hydrogen in our tests, none with a Hubbard U, it put 14 formation energies 0.1 eV per atom below their measured enthalpies, and made volumes 5% too small, on average. Its competing phases and elements may have used any of our builds. Put on one zero, their energies agreed within 0.13 meV per atom in nine of ten, but about one magnetic run in fifty ended in another state."}, "notes": ["The hull is built from a list of measured and predicted phases of these elements, in the same method. Most of those were relaxed by a learned potential and then loosely by DFT, which in a few left the potential's cell as it was.", "The formation energy leaves out zero-point energy, which matters with so much hydrogen, and in our tests those of compounds rich in N–H bonds lay 0.06 to 0.19 eV per atom below their measured enthalpies.", "The cohesive energy is relative to free atoms, and not to free molecules.", "An organic compound can lie far above the hull and still keep, since its bonds change only over high barriers.", "The groups are judged by their atoms' distances, and leave out bonds to metals.", "A label such as C1 counts that element's sites, in the structure's order.", "The formation energy is relative to graphite, H₂ molecules, N₂ molecules and Cl₂ molecules.", "Our list of phases has no other structure of this formula, so none was compared.", "In a crystal of molecules, the gap in r²SCAN+rVV10 was typically 35 to 45% narrower than by G₀W₀ in our tests."], "structure": {"cell": {"a": 5.212, "b": 9.293, "c": 9.864, "beta": 98.89}, "sites": [["C", "2a", -0.0034, 0, 0.0713], ["C", "2a", 0.0578, 0.9972, 0.2113], ["C", "2a", 0.0846, 0.9229, 0.8443], ["C", "2a", 0.1449, 0.9206, 0.9889], ["C", "2a", 0.2332, 0.8483, 0.7648], ["C", "2a", 0.266, 0.9119, 0.2751], ["C", "2a", 0.3609, 0.8374, 0.0528], ["C", "2a", 0.3675, 0.237, 0.7365], ["C", "2a", 0.4157, 0.8326, 0.1991], ["C", "2a", 0.4488, 0.7681, 0.8271], ["C", "2a", 0.4892, 0.2625, 0.0324], ["H", "2a", 0.0565, 0.5576, 0.7254], ["H", "2a", 0.0802, 0.4857, 0.2038], ["H", "2a", 0.1667, 0.563, 0.978], ["H", "2a", 0.1398, 0.1927, 0.551], ["H", "2a", 0.1848, 0.8511, 0.6538], ["H", "2a", 0.188, 0.2603, 0.7763], ["H", "2a", 0.2791, 0.3569, 0.5535], ["H", "2a", 0.3045, 0.9105, 0.3863], ["H", "2a", 0.3226, 0.1996, 0.9877], ["H", "2a", 0.4143, 0.1239, 0.7584], ["H", "2a", 0.4341, 0.2092, 0.2358], ["H", "2a", 0.46, 0.2055, 0.5419], ["N", "2a", 0.3086, 0.2506, 0.5849], ["Cl", "2a", 0.2136, 0.5741, 0.4787]], "relaxed_in": "r²SCAN+rVV10", "before_relaxation": {"source": "a measured one from the Crystallography Open Database", "space_group": "P2_1", "cell": {"a": 5.34, "b": 9.335, "c": 10.143, "beta": 100.86}, "sites": [["C", "2a", 0.0047, 0, 0.0736], ["C", "2a", 0.0597, 0.9953, 0.2084], ["C", "2a", 0.0961, 0.9241, 0.8544], ["C", "2a", 0.1509, 0.9217, 0.9954], ["C", "2a", 0.2421, 0.8502, 0.781], ["C", "2a", 0.2613, 0.911, 0.2758], ["C", "2a", 0.3593, 0.8381, 0.0631], ["C", "2a", 0.374, 0.239, 0.7263], ["C", "2a", 0.411, 0.8331, 0.2057], ["C", "2a", 0.4484, 0.77, 0.8465], ["C", "2a", 0.4936, 0.2636, 0.0174], ["H", "2a", 0.0375, 0.5486, 0.7423], ["H", "2a", 0.0423, 0.477, 0.1896], ["H", "2a", 0.1313, 0.5556, 0.969], ["H", "2a", 0.165, 0.204, 0.543], ["H", "2a", 0.2043, 0.8533, 0.6877], ["H", "2a", 0.2207, 0.2641, 0.7594], ["H", "2a", 0.292, 0.334, 0.545], ["H", "2a", 0.2941, 0.9079, 0.3691], ["H", "2a", 0.3546, 0.2093, 0.9762], ["H", "2a", 0.4148, 0.1402, 0.7513], ["H", "2a", 0.4519, 0.2199, 0.2038], ["H", "2a", 0.454, 0.214, 0.543], ["N", "2a", 0.3201, 0.2496, 0.5781], ["Cl", "2a", 0.2032, 0.5762, 0.4823]]}}, "values": {"formation_energy_eV_per_atom": -0.141, "energy_above_hull_meV_per_atom": 131, "cohesive_energy_eV_per_atom": 4.9, "band_gap_eV": 3.13, "gap_is_direct": false, "least_direct_gap_eV": 3.15, "density_g_per_cm3": 1.36, "volume_Å3_per_atom": 9.44, "magnetic_order": "none", "covalent_groups_of_non_metals_per_formula_unit": {"C11H12N": 1}, "dimensions_of_bonding": 0, "is_polar": true, "nearest_neighbours_Å": {"H–N": 1.04, "C–H": 1.08, "C–C": 1.37, "H–Cl": 2.13}, "neighbours": {"C1, C2, C3, C5, C6, C10 and C11": "1 H at 1.08 to 1.09 Å and 2 C at 1.37 to 1.42 Å (C–C–C 120 to 121°)", "C4, C7 and C9": "3 C at 1.38 to 1.50 Å", "C8": "2 H at 1.09 Å (107° apart), 1 N at 1.48 Å and 1 C at 1.50 Å (N–C–C 114°)", "H1, H2, H3, H5, H6, H8, H9, H10 and H11": "1 C at 1.08 to 1.09 Å", "H4, H7 and H12": "1 N at 1.04 Å, facing 1 Cl at 2.13 to 2.16 Å (N–H···Cl 160 to 177°)", "N": "3 H at 1.04 Å and 1 C at 1.48 Å", "Cl": "3 H (2 at 2.13 and 1 at 2.16 Å)"}, "lowest_mixture_of_other_formulas": [{"formula": "CH4", "space_group": "I-43m", "share_of_atoms": 0.4, "formation_energy_eV_per_atom": -0.258, "structure_is_from": "the Materials Project"}, {"formula": "C", "share_of_atoms": 0.36}, {"formula": "NH4Cl", "space_group": "P-43m", "share_of_atoms": 0.24, "formation_energy_eV_per_atom": -0.706, "structure_is_from": "the Materials Project"}], "energy_above_that_mixture_meV_per_atom": 131}, "measured": ["Measured at 298 K: a = 5.340 Å, b = 9.335 Å, c = 10.143 Å and β = 100.86° (Salimi et al., Acta Crystallographica E, 2010; COD 2225339). The relaxed volume is 4.9% smaller. In the measured cell, the relaxed fractional coordinates put every atom but H within 0.20 Å of its measured place, and every H within 0.37 Å. A measured place of H is often rough, above all where it was found with X-rays, which hardly see H and put it too near the atom that it is bonded to."], "notes_on_the_results": {"notes": ["DFT reaches this structure both by itself and after a learned potential has taken the relaxation's first steps. No distortion of lower symmetry was looked for, except any that an order of spins or orbitals brings, so the crystal may be unstable against one.", "The strongest bonds, judged by their lengths, form separate C₁₁H₁₂N groups and single Cl atoms, and the shortest contact between those is H–Cl at 2.13 Å. Between atoms other than H it is N–Cl at 3.13 Å.", "No moments survive from a start with parallel spins.", "The band gap is indirect, from a point near k = (0.23, 0, 0.38) to the zone-boundary point k = (0, 0, 0.5). At their nearest, the two edges' k-points lie 0.27 Å⁻¹ apart. The least direct gap lies at the zone-boundary point k = (0, 0, 0.5). Here k is in the reciprocal axes of the conventional cell."]}, "run_times": {"relaxation_and_ground_state": ["The learned potential PET-MAD, first guess at the structure, which DFT may not use (50 atoms): 38 s on 4 vCPUs (AMD EPYC).", "r²SCAN+rVV10 single point, 2 runs (50 atoms, 20 k-points, spin-polarised): 13 to 19 s each on 16 vCPUs (AMD EPYC).", "r²SCAN+rVV10 relaxation, 5 runs (50 atoms): from 12 s (20 k-points, 2 steps) to 42 s (20 k-points, 13 steps) on 16 vCPUs (AMD EPYC), summing to 1.9 min.", "r²SCAN+rVV10 single point with band energies, 3 runs (50 atoms, 20 k-points): from 12 s (bands at 10 k-points) to 26 s (bands at 81 k-points) on 16 vCPUs (AMD EPYC), summing to 52 s.", "Together these used 56 vCPU-minutes."]}}